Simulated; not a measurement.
{"formula": "Pd2ZrSn", "space_group": "Fm-3m", "property": "relaxed structure and ground state", "method": {"name": "LAK", "program": "VASP 6.6.1", "in_general": "The crystal is relaxed with density functional theory in VASP, a plane-wave PAW code, using LAK, a meta-GGA functional, with spin. DFT starts from a learned potential's guess (PET-MAD or PET-OMat) where that lies near the starting structure, and from the starting structure too where the guess goes far. A few collinear magnetic orders are tried wherever a moment survives, and the relaxation keeps the starting symmetry unless such an order lowers it. All this is at 0 K, for perfectly ordered crystals, without zero-point energy, spin–orbit coupling, a Hubbard U or long-range dispersion forces. VASP gives the energies, forces and stresses, and our own optimiser moves the atoms and the cell, with the stress corrected for the finite cutoff."}, "values": {"volume_Å3_per_atom": 18.93, "density_g_per_cm3": 9.27, "formation_energy_eV_per_atom": -0.61, "band_gap_eV": 0.0, "magnetic_order": "none"}, "structure": {"cell": {"a": 6.716}, "sites": [["Pd", "8c", 0.25, 0.25, 0.25], ["Zr", "4a", 0, 0, 0], ["Sn", "4b", 0.5, 0.5, 0.5]], "relaxed_in": "LAK", "starting_structure": "a calculated one from the Materials Cloud three-dimensional crystals database, as copied in the data set Massive Atomic Diversity", "before_relaxation": {"space_group": "Fm-3m", "cell": {"a": 6.542}, "sites": [["Pd", "8c", 0.25, 0.25, 0.25], ["Zr", "4a", 0, 0, 0], ["Sn", "4b", 0.5, 0.5, 0.5]]}}, "notes_on_the_results": {"notes": ["Relaxed Pd₂ZrSn: space group Fm-3m, 4 atoms in the primitive cell, 18.93 Å³ per atom, 9.27 g/cm³", "Neighbours: Pd has 4 Sn at 2.91 Å, 4 Zr at 2.91 Å and 6 Pd at 3.36 Å. Zr has 8 Pd at 2.91 Å and 6 Sn at 3.36 Å. Sn has 8 Pd at 2.91 Å and 6 Zr at 3.36 Å.", "Formation energy: −0.610 eV per atom, from fcc Pd (space group Fm-3m, ferromagnetic in LAK, unlike the real metal), hcp Zr (space group P6_3/mmc) and grey Sn (space group Fd-3m).", "Magnetism: no moments. No lower state came from starting with parallel spins.", "Band gap (LAK): none, so it is a metal. The density of states at the Fermi level, averaged over about 0.1 eV, is 0.41 per eV per atom."]}, "run_times": {"this_calculation": ["VASP, LAK single point, 3 runs (4 atoms, light settings): from 46 s (7×7×7 k-mesh) to 2.7 min (7×7×7 k-mesh, spin-polarised) on 4 vCPUs (AMD EPYC), summing to 4.4 min.", "The learned potential PET-OMat, finite-difference Hessian to precondition DFT's relaxation, 2 runs (4 atoms): 11 to 12 s each on 4 vCPUs (AMD EPYC).", "VASP, LAK relaxation, 2 runs (4 atoms): 2.9 min (7×7×7 k-mesh, 4 steps) and 6.1 min (11×11×11 k-mesh, 3 steps) on 4 vCPUs (AMD EPYC).", "VASP, LAK single point with band energies (4 atoms, 9×9×9 k-mesh, bands at 68 k-points): 3.0 min on 4 vCPUs (AMD EPYC).", "Together these used 68 vCPU-minutes."]}}